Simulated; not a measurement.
{"film": "amorphous In–Ga oxide (In:Ga = 2:1)", "defect": "a doubly ionised oxygen vacancy", "series": "Oxygen vacancies in whole cells of amorphous In–Ga–Zn oxides, from film to film", "method": "Plane-wave PAW DFT in our DFT code, at the one k-point (¼, ¼, ¼) and at the film's own fixed lattice. r²SCAN found the structures, with the middle of a smooth cutoff at 330 eV in the searches and then at 540 eV. HSE06, DD-PBE0 and HISS are single points at those structures, at 510 eV. DD-PBE0 has 1/ε∞ = 0.259 of exact exchange, by the film's calculated ε∞, and HISS is a double range-separated hybrid. An even number of electrons was relaxed without spin, and then tested for a lower magnetic state in r²SCAN, but not in the hybrids. \"HSE06, relaxed\" has each structure converged again in HSE06. The search alone was at the k-point (½, ½, ½). A site is named by the metals about its O in the perfect film. A vacancy's site is the O's place that is left over when all O are matched to those by the least movement. The vacancy was relaxed at every O, and again with each near O halfway into it. Further starts came from a learned potential, which relaxed nine hard shakes at every O, and annealed the 16 lowest sites for 16 ps at up to 900 K. The neutral vacancy was relaxed at every O and about the lowest ionised forms, with metals drawn together, but had no anneal of its own, which may raise the level. A neutral form counts only if it keeps its electrons, though one that gives them to the conduction band may lie lower. A minimum or a hop wasn't kept if its atoms that move over 0.5 Å (16 or more, for a neutral form) form a chain across the cell, and so join their own images. A glass can relax for good when it's disturbed. So at low or limiting minima the defect was undone and the film relaxed, and any gain of over 0.05 eV was added back there, and at each minimum that is nearer to that film than to the first. That test can miss a gain, so a low site may still owe some of its depth to one. It can also find a gain that a form hadn't taken, which puts that form too high. A vacancy's O was put back in its own place and in other holes, 24 of them for the lowest sites. Hops between those minima were then tried in rounds, the likeliest to carry the flow first, by nudged elastic bands, and each saddle was converged and relaxed down both sides. It gets the lesser of their gains, and lies no lower than either. A converged elastic band also joins its own ends, at its top, and a low one that failed to was run longer, with twice the images. A band can step over a narrow saddle or a gain, or pass through a minimum or a hop that spans the cell, and so may join its ends too low. A minimum's chain across the cell was counted from the first film. But once the search had ended, up to two refused minima of charge +2 were tested further, if they lay over 0.05 eV under the lowest and had no chain as counted from a film that had relaxed for good. Each was kept if it stayed that low after more tests for a gain, and also after allowing for its change against plain vacancies in a cell four times as large. A gain that those tests found was also added back at any kept minimum that is nearer to its film than to every earlier one. The long-range barrier is the top of the lowest way that was found from a site to its own periodic image, over the cell's lowest site, without the zero-point energy. The diffusivity D is that of one defect in equilibrium on the whole periodic network, as the mean of three axes. The search aims at the lowest way in any direction, so D is often that of one channel, which repeats from cell to cell. Rates are from harmonic transition-state theory with quantum modes and no thermal expansion, times Skodje and Truhlar's tunnelling factor for a parabolic barrier. A prefactor is one saddle's rate divided by exp(−barrier/kT), so it includes the zero-point energy, which the barrier leaves out. Every method's rate has r²SCAN's prefactor, in which any other mode within 15 cm⁻¹ of zero counts as 15. The modes are the whole cell's, at the search's settings. A site's share of the time includes its vibrations' free energy, and a rate from the lowest site counts only for that site's share. Only the sites and saddles that matter most were converged at 540 eV, and have their own hybrids and modes. The rest keep the search's energies, moved as those moved on average, though a hybrid can reorder them by a few tenths of an eV. A linear fit of ours, of the hybrids' energies to interatomic distances, then picked any further minima of charge +2 that a hybrid might put under the lowest, and up to three of those were converged too. One was passed over if it lay in another relaxed film, or if its own or a neighbour's undoing showed a gain in r²SCAN, or by that fit one of over half its depth in a hybrid. No value is the fit's. It also picked saddles to converge, where their assumed heights made a hybrid's way across seem too low or too high. A step's free energy is never taken as lower than that of either end. Where unconverged minima more than halved D in that way, the weightiest were converged too. A missed hop would make D too low, and a missed deeper site too high. A real film also has rarer and deeper sites than one cell, and other defects that trap, so fewer defects should move more slowly there. A formation energy has the Fermi level at the same method's conduction edge, with the atoms at rest, counts O from ½O₂ and H from ½H₂, and has Kumagai and Oba's correction for a charge's images, as the mean over the cell's converged structures at that charge. The level is the Fermi level at which the lowest forms that were found at the two charges tie, wherever they lie in the cell. It's counted from that edge, so one in the gap is negative. D is the vacancy's, as the net flow of O that it carries, and not a tracer's. D at the edge is for the Fermi level at the conduction edge, if the ionised vacancy freely becomes the cell's lowest neutral one, which is assumed not to move. That one's hops would raise it, and a lower neutral form would lower it. It leaves out the charge +1, and the change in vibrations between those two. In, Ga and Zn count as bonded to O within 2.65, 2.35 and 2.5 Å, and to H within 2.45, 2.2 and 2.25. A bond to O is broken or made if it passes that by 0.15 Å on both sides. Each quantity is over those cells that have it. Without the gains that were added back, r²SCAN's mean barrier in the search would be 1.37 eV and not 1.26.", "film's_making": "The film is modelled by 8 cubic, periodic and stoichiometric cells of 180 atoms, with no surface and no hydrogen of their own. A learned potential cooled each from a melt, at 10 K/ps from 1,900 to 700 K, at no pressure. r²SCAN relaxed the cells to zero pressure, though a cube keeps a shear stress of about 1 GPa, and aged them: it put a vacancy (neutral, and +2) or a proton at each O, or a hydride beside each metal atom, relaxed, undid that and relaxed again, and kept any form that was over 0.04 eV lower with no O–O or metal–metal bond. A wider search can still find lower ones. A sputtered or ALD film isn't made so, and its structure may differ.", "known_errors": {"sites": "In six cells of different compositions, r²SCAN's search for the ionised vacancy went on with more starts at every O, about 65% more hops and a longer anneal at 1,000 K, which lowered the lowest site in two, by 0.05 and 0.15 eV (2 and 10% of the long-range barrier). None of those cells was of lowered density. A minimum that is nearer to several relaxed films than to the first takes the greatest of their gains, which may be too much. At the search's own sites every method takes r²SCAN's gain, which the lowest has in about a third of the cells. Some of a site's depth in a hybrid may be a gain of the film's that r²SCAN lacks. The remaining tests were of defects at single sites in such films. Forms in five compositions were relaxed again in cells eight times as large, in r²SCAN at the lower cutoff and with no new search. Some bare vacancies then gave their electrons to the band, and fell by 0.4 to 1.5 eV (30% of r²SCAN's gap or more), so the small cell can hold forms that a film wouldn't. They were all three neutral ones whose filled level lay within 0.3 eV of the conduction edge, three of 13 from there to 0.7, and seven of nine at +1 within 0.6, but none of 13 deeper forms. With electrons kept at the defect, 39 levels moved by 0.05 eV (root mean square; 4% of that gap), and 81 formation energies by 0.06, but 20 others, in which more than five atoms move over 0.5 Å, by 0.18 (15%). At the same structures, 16 r²SCAN levels differed in VASP by 0.04 eV, and 40 formation energies by 0.07 (root mean squares; 3 and 5% of the gap). From each method's conduction edge, 29 levels lay on average 0.57 eV higher in r²SCAN than in the RPA with G₀W₀'s edge, and 0.40 higher in HSE06 (19 and 14% of G₀W₀'s gap). DD-PBE0's and HISS's differed from the RPA's by 2 and 5% of it (root mean squares), though their gaps are 17% wider.", "diffusion": "An ionised vacancy's change fills much of so small a cell, so one cell's figures are rough. In six cells of different compositions, r²SCAN's search went on with more starts at every O, about 65% more hops and a longer anneal at 1,000 K. That found a lower way across in three, by 0.10 to 0.32 eV, and moved the barrier by 0.13 eV (root mean square; 9%) and D at 300 °C by 0.9 of a decade. In 12 cells the lowest site and the two weightiest saddles were converged again in a cell eight times as large, in r²SCAN at the lower cutoff and with no new search. The heights of 19 saddles moved by 0.27 eV (root mean square; 19% of the mean barrier), and by up to 0.8, while 5 didn't converge. None of those cells was of lowered density. A minimum that is nearer to several relaxed films than to the first takes the greatest of their gains, which may be too much. At the search's own sites every method takes r²SCAN's gain, which the lowest has in about a third of the cells. Some of a site's depth in a hybrid may be a gain of the film's that r²SCAN lacks. The remaining tests were of single hops in such films. At the full cutoff and with opposite finite differences, 12 hops' r²SCAN prefactors moved by 0.08 of a decade (root mean square; 20%), but the harmonic approximation itself wasn't tested. At the same structures, 31 r²SCAN barriers differed in VASP by 0.05 eV (root mean square; 6%). Against the RPA at the same structures, 36 barriers of defects with H were on average 12% lower in r²SCAN, and 7 to 8% in HSE06 and DD-PBE0, while HISS's scattered by 12%. For 24 of bare vacancies, the root mean square difference was 5% in HSE06 and DD-PBE0, 10% in r²SCAN and 14% in HISS."}, "lab_check": {"sites": "We found no measured thermodynamic level or formation energy of this defect in an amorphous film, so those and their trends with composition are unchecked. In crystalline ZnO, each method makes the vacancy deep, with no stable +1 charge, as is observed. Its filled level's depth there was 32% (1.0 eV) less than its absorption peak's energy in HSE06, which misses our bar of 0.8 eV, and 9 to 11% less in DD-PBE0 and HISS. With no bar set, 53 neutral vacancies' filled levels in amorphous InGaZnO₄ were compared with the mean optical depths of states in two sorts of transistor, which were put down to vacancies only by comparison with DFT. On average HSE06's were 17 and 31% too shallow, DD-PBE0's 36 and 13% too deep, and HISS's within 15%. HSE06's gap of amorphous InGaZnO₄ is 21% under measured ones, and DD-PBE0's and HISS's are 8 to 9% over.", "diffusion": "We found no measured barrier or rate that is known to be this defect's, so these values are unchecked. Models of films' anneals and transistors' drift that were built on like calculations have missed their tests against measurements."}, "density_g/cm³": 6.44, "cells": 8, "the level (+2/0) between a cell's lowest forms, from the conduction edge, in eV": {"cells": 8, "mean": {"r²SCAN": 0.65, "HSE06": 0.51, "DD-PBE0": 0.19, "HISS": 0.3, "HSE06, relaxed": 0.47}, "standard_deviation": {"r²SCAN": 0.09, "HSE06": 0.09, "DD-PBE0": 0.09, "HISS": 0.13, "HSE06, relaxed": 0.09}, "least": {"r²SCAN": 0.49, "HSE06": 0.37, "DD-PBE0": 0.04, "HISS": 0.15, "HSE06, relaxed": 0.34}, "most": {"r²SCAN": 0.79, "HSE06": 0.63, "DD-PBE0": 0.3, "HISS": 0.47, "HSE06, relaxed": 0.58}, "note": "In 2 of those cells it rests on a trap that is shallow in r²SCAN, and half or more of such forms ionised in a larger cell."}, "a cell's lowest formation energy at charge +2, with the Fermi level at the conduction edge, in eV": {"cells": 8, "mean": {"r²SCAN": 1.32, "HSE06": 1.32, "DD-PBE0": 2.0, "HISS": 2.09, "HSE06, relaxed": 1.4}, "standard_deviation": {"r²SCAN": 0.22, "HSE06": 0.23, "DD-PBE0": 0.22, "HISS": 0.26, "HSE06, relaxed": 0.23}, "least": {"r²SCAN": 0.98, "HSE06": 1.0, "DD-PBE0": 1.67, "HISS": 1.68}, "most": {"r²SCAN": 1.71, "HSE06": 1.64, "DD-PBE0": 2.32, "HISS": 2.48, "HSE06, relaxed": 1.7}}, "a cell's lowest formation energy at charge 0, with the Fermi level at the conduction edge, in eV": {"cells": 8, "mean": {"r²SCAN": 2.62, "HSE06": 2.34, "DD-PBE0": 2.37, "HISS": 2.7, "HSE06, relaxed": 2.34}, "standard_deviation": {"r²SCAN": 0.3, "HSE06": 0.28, "DD-PBE0": 0.28, "HISS": 0.26, "HSE06, relaxed": 0.27}, "least": {"r²SCAN": 2.15, "DD-PBE0": 1.87, "HISS": 2.23, "HSE06, relaxed": 1.85}, "most": {"r²SCAN": 3.07, "HSE06": 2.76, "DD-PBE0": 2.79, "HISS": 3.09, "HSE06, relaxed": 2.77}}, "the long-range barrier at charge +2, in eV": {"cells": 8, "mean": {"r²SCAN": 1.26, "HSE06": 1.33, "DD-PBE0": 1.35, "HISS": 1.53, "HSE06, relaxed": 1.32}, "standard_deviation": {"r²SCAN": 0.22, "HSE06": 0.17, "DD-PBE0": 0.18, "HISS": 0.26, "HSE06, relaxed": 0.17}, "least": {"r²SCAN": 1.02, "HSE06": 1.04, "HSE06, relaxed": 1.01}, "most": {"r²SCAN": 1.7, "HSE06": 1.64, "DD-PBE0": 1.67, "HSE06, relaxed": 1.62}}, "D's activation energy from 100 to 400 °C, in eV": {"cells": 8, "mean": {"r²SCAN": 1.24, "HSE06": 1.31, "DD-PBE0": 1.33, "HISS": 1.51, "HSE06, relaxed": 1.31}, "standard_deviation": {"r²SCAN": 0.25, "HSE06": 0.16, "DD-PBE0": 0.16, "HISS": 0.27, "HSE06, relaxed": 0.16}, "least": {"r²SCAN": 0.94, "HSE06": 1.09, "DD-PBE0": 1.09, "HSE06, relaxed": 1.05}, "most": {"r²SCAN": 1.73, "HSE06": 1.59, "DD-PBE0": 1.61, "HSE06, relaxed": 1.58}}, "the formation energy at charge +2 at the top of the lowest way of hops across a cell, with the Fermi level at the conduction edge, in eV": {"cells": 8, "mean": {"r²SCAN": 2.58, "HSE06": 2.65, "DD-PBE0": 3.34, "HISS": 3.62, "HSE06, relaxed": 2.72}, "standard_deviation": {"r²SCAN": 0.34, "HSE06": 0.33, "DD-PBE0": 0.33, "HSE06, relaxed": 0.3}, "least": {"r²SCAN": 2.12, "HSE06": 2.14, "DD-PBE0": 2.84, "HISS": 3.09, "HSE06, relaxed": 2.32}, "most": {"r²SCAN": 2.97, "HSE06": 3.04, "DD-PBE0": 3.75, "HISS": 4.05, "HSE06, relaxed": 3.08}}, "log10 of D, in cm²/s, at 100 °C": {"cells": 8, "mean": {"r²SCAN": -18.0, "HSE06": -18.7, "DD-PBE0": -18.9, "HISS": -21.4, "HSE06, relaxed": -18.6}, "standard_deviation": {"r²SCAN": 3.2, "HSE06": 2.1, "DD-PBE0": 2.1, "HISS": 3.0, "HSE06, relaxed": 2.1}}, "log10 of D, in cm²/s, at 200 °C": {"cells": 8, "mean": {"r²SCAN": -14.5, "HSE06": -15.0, "DD-PBE0": -15.1, "HISS": -17.1, "HSE06, relaxed": -14.9}, "standard_deviation": {"r²SCAN": 2.5, "HSE06": 1.7, "DD-PBE0": 1.7, "HISS": 2.2, "HSE06, relaxed": 1.6}}, "log10 of D, in cm²/s, at 300 °C": {"cells": 8, "mean": {"r²SCAN": -12.2, "HSE06": -12.5, "DD-PBE0": -12.7, "HISS": -14.3, "HSE06, relaxed": -12.4}, "standard_deviation": {"r²SCAN": 2.0, "HSE06": 1.4, "DD-PBE0": 1.4, "HISS": 1.7, "HSE06, relaxed": 1.4}}, "log10 of D, in cm²/s, at 400 °C": {"cells": 8, "mean": {"r²SCAN": -10.6, "HSE06": -10.8, "DD-PBE0": -10.9, "HISS": -12.3, "HSE06, relaxed": -10.7}, "standard_deviation": {"r²SCAN": 1.7, "HSE06": 1.2, "DD-PBE0": 1.2, "HISS": 1.4, "HSE06, relaxed": 1.2}}, "log10 of D at the edge, in cm²/s, at 100 °C": {"cells": 8, "mean": {"r²SCAN": -18.0, "HSE06": -18.7, "DD-PBE0": -18.9, "HISS": -21.4, "HSE06, relaxed": -18.6}, "standard_deviation": {"r²SCAN": 3.2, "HSE06": 2.1, "DD-PBE0": 2.1, "HISS": 3.0, "HSE06, relaxed": 2.1}}, "log10 of D at the edge, in cm²/s, at 200 °C": {"cells": 8, "mean": {"r²SCAN": -14.5, "HSE06": -15.0, "DD-PBE0": -15.1, "HISS": -17.1, "HSE06, relaxed": -14.9}, "standard_deviation": {"r²SCAN": 2.5, "HSE06": 1.7, "DD-PBE0": 1.7, "HISS": 2.2, "HSE06, relaxed": 1.6}}, "log10 of D at the edge, in cm²/s, at 300 °C": {"cells": 8, "mean": {"r²SCAN": -12.2, "HSE06": -12.5, "DD-PBE0": -12.7, "HISS": -14.3, "HSE06, relaxed": -12.4}, "standard_deviation": {"r²SCAN": 2.0, "HSE06": 1.4, "DD-PBE0": 1.4, "HISS": 1.7, "HSE06, relaxed": 1.4}}, "log10 of D at the edge, in cm²/s, at 400 °C": {"cells": 8, "mean": {"r²SCAN": -10.6, "HSE06": -10.8, "DD-PBE0": -11.0, "HISS": -12.3, "HSE06, relaxed": -10.7}, "standard_deviation": {"r²SCAN": 1.7, "HSE06": 1.2, "DD-PBE0": 1.2, "HISS": 1.4, "HSE06, relaxed": 1.2}}, "r²SCAN's_energy_at_charge_+2_after_a_plain_relaxation,_over_its_cell's_mean,_by_the_metals_about_the_O_eV": {"In2Ga2": "-0.10, with a standard deviation of 0.74 over 88 sites", "InGa2": "-0.02, with a standard deviation of 0.75 over 95 sites", "In3": "-0.01, with a standard deviation of 0.57 over 89 sites", "In4": "0.01, with a standard deviation of 0.68 over 119 sites", "In3Ga": "0.02, with a standard deviation of 0.72 over 236 sites", "In2Ga": "0.03, with a standard deviation of 0.69 over 203 sites", "Ga3": "0.09, with a standard deviation of 0.76 over 11 sites", "InGa3": "0.22, with a standard deviation of 0.62 over 8 sites"}}